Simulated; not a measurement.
{"formula": "Be4Te3Se", "space_group": "P-4m2", "property": "band gap", "method": {"name": "HSE06, without phonons or spin–orbit coupling, but for the values that name the coupling", "program": "dft", "known_error": "In our tests on 150 semiconductors to which it gave 1 to 4 eV, HSE06 missed the measured gap by 0.3 eV on average, and was up to about 1 eV too narrow in ionic ones."}, "notes": ["The change that spin–orbit coupling makes to the gap is from HSE06 made self-consistent with it.", "In our tests on 16 gaps under 4 eV, HSE06 with the coupling was 0.2 eV narrower than measured on average, and it can be 1 eV narrower in an ionic crystal."], "values": {"band_gap_eV": 2.62, "gap_type": "direct", "valence_top_at": "Γ", "conduction_bottom_at": "Γ", "least_direct_gap_eV": 2.62, "band_gap_with_spin_orbit_eV": 2.33, "least_direct_gap_with_spin_orbit_eV": 2.33}, "structure": {"cell": {"a": 3.92, "c": 11.049}, "sites": [["Be", "2g", 0, 0.5, 0.1299], ["Be", "2g", 0, 0.5, 0.6103], ["Te", "1a", 0, 0, 0], ["Te", "2f", 0.5, 0.5, 0.2595], ["Se", "1d", 0, 0, 0.5]], "relaxed_in": "r²SCAN", "starting_structure": "a calculated one, made by putting other elements into a structure from the Materials Project or the Crystallography Open Database and relaxing it with the learned potential PET-OMat"}, "ground_state": {"method": "r²SCAN", "program": "dft", "energy_above_hull_meV_per_atom": 28, "band_gap_eV": 2.3, "band_gap_with_spin_orbit_eV": 2.03, "magnetic_order": "none"}, "run_times": {"this_property": ["HSE06 single point with band energies (8 atoms, 50 k-points, bands at 3 k-points): 34 s on 16 vCPUs (Intel Xeon).", "HSE06 single point (8 atoms, 18 k-points): 11 s on 16 vCPUs (Intel Xeon).", "HSE06+SOC single point (8 atoms, 18 k-points): 47 s on 16 vCPUs (AMD EPYC).", "Together these used 25 vCPU-minutes."]}}